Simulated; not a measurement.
{"formula": "Ca2Pt5Be4", "space_group": "Fmmm", "property": "orbital make-up of the electronic states", "method": {"name": "r²SCAN, with Löwdin's projections of the states", "program": "our DFT code", "known_error": "In our tests on 61 crystals, our DFT code and VASP agreed within 0.05 eV on a centre and 1 point on a share nine times in ten, but another choice of orbitals often changes a share by 10 to 60% of itself, and typically moves a centre by 0.1 eV, or by 0.3 for an early metal's d and 0.7 for a metal's p."}, "notes": ["Our DFT code projects the states on free atoms' orbitals, made orthogonal by Löwdin's method, and our own script averages over energy, so counts and shares are approximate.", "A shell's centre is the mean energy of the middle 80% of its filled states, over all its element's atoms, and its marks are the means around their 10% and 90% points. Its count includes its share of the bonds, so a formally empty shell has one too.", "Energies are from the Fermi level, and states are counted down to −12 eV. A shell may have gaps between its marks, so its centre is a mean and needn't be a level. Weight in a distant band can pull a mark far out, and the centre too.", "Densities of states are of both spins, and are converged to about 5%, except beside narrow peaks and in dips. Those at the Fermi level are averaged over about 0.1 eV, so beside a steep edge they take in its tail.", "The empty d shell of Ca is projected on for the shares, and not for the counts.", "The d shell of Ca is wide enough to take in part of the neighbours' states, so its weight at the Fermi level can be too high.", "These states are calculated without spin–orbit coupling, which would split Pt 5d."], "caution": "Some of these results are doubtful; see the notes after them.", "structure": {"cell": {"a": 5.545, "b": 9.56, "c": 12.985}, "sites": [["Ca", "8i", 0, 0, 0.3675], ["Pt", "4a", 0, 0, 0], ["Pt", "8e", 0.25, 0.25, 0], ["Pt", "8f", 0.25, 0.25, 0.25], ["Be", "16m", 0, 0.1595, 0.13]], "relaxed_in": "r²SCAN", "starting_structure": "a calculated one from the Alexandria database"}, "values": {"filled_shells": {"Pt 5d": {"electrons_per_atom": 9.0, "centre_eV": -3.76, "lower_mark_eV": -5.8, "upper_mark_eV": -1.9}}, "states_at_the_fermi_level_per_eV_per_atom": 0.24, "mean_states_per_eV_per_atom_in_ranges_from_the_fermi_level": {"−1.5 to 0 eV": 0.32, "−0.3 to 0 eV": 0.27, "0 to 0.3 eV": 0.26, "0 to 1.5 eV": 0.29}, "shares_at_the_fermi_level_percent": {"Pt 5d": 24, "Ca 3d": 11, "the rest": 65}, "states_at_the_fermi_level_per_eV_per_atom_of_its_element": {"Ca 3d": 0.15, "Pt 5d": 0.13}}, "ground_state": {"method": "r²SCAN", "program": "our DFT code", "energy_above_hull_meV_per_atom": 17, "magnetic_order": "none"}, "notes_on_the_results": {"notes": ["Within 1.5 eV of the Fermi level the density of states, per eV and atom and averaged over about 0.1 eV, is highest (0.40) at −1.15 eV. Within 1.5 eV of the Fermi level it is lowest (0.21) at +0.40 eV.", "The rest of the states lies in shells that aren't named, such as most elements' outer s, or in no orbital, as between the atoms. At the Fermi level it is so large that the named shells are a poor description. Most metals' empty p shells aren't projected on, so their neighbours' counts and shares take in part of that weight."]}, "run_times": {"this_property": ["Our DFT code, r²SCAN single point with density of states, 2 runs (11 atoms, 8×8×8 k-mesh, 15×15×15 k-mesh for the density of states): 54 to 56 s each on 16 vCPUs (Intel Xeon).", "Of these, the runs added for the analysis of the shells (methods run: r²SCAN) used 15 vCPU-minutes.", "Of these, the runs added for the analysis of the Fermi level (methods run: r²SCAN) used 14 vCPU-minutes.", "A calculation may also rest on runs that weren't added for it."]}}